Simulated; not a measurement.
{"material": "amorphous SiO₂/largely crystalline HfO₂ with an oxide layer of 75% P and 25% Al", "family": "dipole layers between amorphous silica and largely crystalline hafnia", "design": {"dopant": "P", "codopant": "Al", "share": 25}, "added_cations_1e14_per_cm2": {"Al": 1.81, "P": 5.44}, "method": "Learned potentials made this structure. NEP89 quenched the two films, and PET-MAD relaxed them, and then, with every mass set to 25 u, melted the middle of the stack at 5000 K, held it at 3200 K for 4.5 ps, cooled it to 1400 K in 9 ps and then to 100 K, and relaxed it. r²SCAN at 500 eV (PAW, Γ point, dipole correction) then relaxed it for up to 12 steps, towards 0.12 eV/Å. Atoms tagged 0 stayed where the potentials put them, and those tagged 2 moved as one body. The undoped stacks' and crystalline oxides' values were calculated beforehand in the DFT code, with the same PAW files. A threshold shift is the vacuum step of a blank, which is the same stack with a layer of HfO₂, less this stack's. In trials with P alone, no chain of bonds joined the silica to the hafnia in 3 of 16 cells. The shift of such a cell is that of two separate faces with the oxide between them, and not of a bonded gate stack.", "check_against_measurements": "This method missed its check: for six elements, differences between mean shifts were 0.32 V off, where 0.25 was allowed and predicting no change gives 0.44. That supports a large change's direction, and not its size. The other quantities are unchecked. Measured with Al alone, in other stacks: +40 mV for each 10¹⁴/cm² (Suarez-Segovia et al., IEEE Electron Device Letters), and +0.12 V for 0.56 nm of its oxide (Zheng et al., IEEE Transactions on Electron Devices, 2022). No measured shift was compared for P.", "limits": "There is no silicon channel, gate metal or fixed charge, and the layer was put at the interface by hand. The potentials have no explicit long-range electrostatics. PET-MAD's energies favour large dipoles more than r²SCAN's do, so it probably exaggerates differences between layers. The slab's free faces can set its gap. The melt's height is fixed by an assumed volume for each oxide, which the added thickness mostly repeats.", "note": "This is one small glass. Its step scatters from glass to glass by 0.6 to 1.2 V, depending on the layer, so only the mean of many is a prediction. A state's shares are as the DFT code divides it among the atoms, and another division would give other shares.", "zero_of_the_shifts": "The blank only adds HfO₂ to HfO₂, which should shift nothing, yet its vacuum step lies 0.26 ± 0.05 V from that of the stack with no layer, for an unknown cause. So the zero of these shifts is unsure by about that much, and those from the blank were mostly more negative than the measured ones.", "threshold_shift_of_all_cells_V": {"mean": -0.291, "standard_error": 0.093, "cells": 126, "mean_from_the_stack_with_no_layer": -0.027}, "r2SCAN": {"vacuum_step_hafnia_less_silica_eV": -0.947, "slab_gap_eV": 4.246, "highest_filled_state_shares": {"O": 0.94, "Si": 0.0, "Hf": 0.06, "P": 0.0, "Al": 0.0}, "lowest_empty_state_shares": {"O": 0.4, "Si": 0.0, "Hf": 0.6, "P": 0.0, "Al": 0.0}, "threshold_shift_V": -0.391, "largest_force_left_eV_per_angstrom": 0.091, "dopants": {"Al": {"effective_coordination_number": 3.98, "oxygen_bond_angstrom": 1.753, "share_of_its_oxygens_on_Si": 0.14, "share_of_its_oxygens_on_Hf": 0.43}, "P": {"effective_coordination_number": 3.9, "oxygen_bond_angstrom": 1.538, "share_of_its_oxygens_on_Si": 0.35, "share_of_its_oxygens_on_Hf": 0.35}}, "Si_O_Si_bridges": 42, "oxygens_on_one_Si": 12, "O_O_bonds": 0}, "structure_from_the_learned_potentials": {"cell_angstrom": [10.5, 10.5, 30.0], "elements": "O Si O O O O Si O O O Si O O O Si O O Si O Si O Si O O O Si O Si Si O Si Si O O O O Si O O O O O Si O O O O O Si Si Si Si O O O O O O O O Si O O Si Si Si O O Si O Si O Hf O O O Hf Hf Hf O O O Hf Hf O O O Hf Hf O O Hf O O O O Hf O O Hf Hf Hf O O O O O O Hf O Hf O O O O O Hf O Hf Hf O Hf O Hf O O O O O O Hf O Hf O O O O O Hf Hf O O O O P Al O P P O O P O O O O P Al O O P O O O O O O O O O", "tags": "10101111011001011011101010001011110111000010000100101010010000010110110022222221112212211212111112211222112221112121212121212121221122121211121111111111111111111111111111", "positions_angstrom": [[9.045, 1.433, 16.499], [9.276, 6.598, 8.947], [2.954, 6.626, 10.639], [2.996, 5.014, 5.23], [6.935, 0.124, 11.702], [0.313, 0.095, 9.9], [9.503, 5.646, 11.578], [0.588, 2.376, 14.055], [1.563, 6.036, 6.96], [8.656, 6.296, 10.375], [0.125, 1.837, 12.632], [9.256, 2.443, 7.514], [2.486, 1.594, 8.954], [5.421, 10.189, 13.952], [8.118, 1.306, 7.403], [6.954, 2.632, 11.181], [3.805, 8.342, 12.451], [5.619, 5.34, 8.501], [4.139, 5.091, 12.428], [3.502, 0.663, 9.876], [9.032, 1.83, 12.489], [3.418, 9.474, 7.484], [2.598, 0.339, 11.195], [8.483, 7.932, 8.428], [1.333, 8.711, 11.18], [4.455, 5.193, 5.932], [5.246, 6.572, 5.57], [1.819, 4.564, 6.297], [2.451, 7.698, 11.684], [4.248, 5.209, 7.59], [4.048, 5.117, 14.043], [1.126, 3.836, 10.343], [0.552, 0.236, 12.456], [0.461, 5.192, 11.015], [0.328, 7.123, 8.893], [8.737, 4.344, 12.028], [6.887, 10.064, 13.296], [2.742, 4.076, 10.366], [0.644, 3.569, 8.801], [4.739, 2.2, 7.647], [10.146, 8.079, 6.519], [4.772, 8.794, 6.908], [8.34, 7.237, 13.769], [6.522, 4.073, 7.981], [7.016, 1.912, 6.369], [3.622, 9.763, 9.086], [6.17, 6.789, 8.028], [4.993, 1.16, 10.248], [5.922, 2.996, 6.89], [5.887, 7.631, 6.655], [6.629, 1.218, 10.422], [8.675, 8.676, 7.003], [2.734, 4.381, 14.554], [8.685, 10.321, 7.051], [0.783, 2.644, 11.38], [0.257, 4.085, 6.194], [2.465, 3.141, 6.818], [9.493, 6.78, 12.717], [2.119, 8.528, 7.337], [7.323, 1.287, 8.818], [10.026, 3.853, 7.647], [3.101, 0.407, 6.751], [5.366, 3.873, 5.63], [6.932, 4.592, 14.809], [0.922, 7.451, 7.4], [7.95, 3.015, 12.409], [7.329, 3.318, 13.868], [9.201, 5.213, 8.048], [3.768, 5.214, 10.862], [5.16, 5.244, 10.043], [3.167, 1.871, 7.498], [7.318, 8.254, 6.165], [9.772, 2.376, 23.241], [8.418, 9.38, 24.701], [3.167, 5.876, 24.711], [8.417, 5.875, 24.703], [9.785, 5.875, 23.234], [7.116, 4.123, 24.34], [9.785, 9.377, 23.232], [9.655, 3.979, 19.04], [2.441, 0.01, 19.602], [8.029, 8.356, 19.696], [1.87, 7.626, 24.341], [7.122, 7.626, 24.332], [10.228, 5.978, 21.182], [8.359, 0.64, 22.751], [5.968, 2.378, 24.769], [8.651, 2.186, 19.62], [6.47, 7.595, 20.532], [3.109, 4.118, 22.76], [9.921, 2.411, 21.169], [1.863, 0.628, 24.348], [7.622, 0.454, 19.413], [2.889, 7.957, 20.078], [7.014, 3.308, 18.828], [7.062, 5.698, 19.752], [3.849, 9.468, 18.803], [0.715, 2.376, 24.77], [5.638, 4.124, 22.956], [1.948, 2.821, 15.386], [0.611, 4.157, 20.572], [4.533, 5.876, 23.238], [0.389, 4.124, 22.958], [5.977, 5.881, 24.761], [0.381, 7.874, 18.878], [7.27, 2.438, 21.092], [3.121, 7.628, 22.757], [5.637, 0.63, 22.956], [4.521, 2.377, 23.248], [1.826, 2.636, 20.552], [1.05, 0.803, 20.686], [4.925, 5.864, 21.06], [5.978, 9.375, 24.762], [7.869, 9.763, 16.814], [5.648, 7.628, 22.944], [10.124, 0.725, 19.232], [7.116, 0.629, 24.34], [4.817, 2.321, 21.167], [4.532, 9.378, 23.24], [8.973, 9.65, 18.514], [3.159, 2.379, 24.729], [1.034, 7.548, 20.81], [8.36, 4.117, 22.752], [5.932, 3.924, 20.551], [0.726, 5.88, 24.765], [5.174, 7.736, 18.99], [3.166, 9.379, 24.712], [0.205, 9.351, 21.183], [0.389, 0.63, 22.957], [3.108, 0.64, 22.762], [3.742, 6.232, 19.424], [5.395, 9.354, 21.083], [1.864, 4.123, 24.347], [8.409, 2.378, 24.72], [3.16, 1.424, 15.002], [0.4, 7.627, 22.948], [3.793, 5.408, 17.464], [8.372, 7.628, 22.747], [6.075, 0.758, 20.778], [8.068, 4.949, 18.17], [1.929, 5.604, 20.002], [0.725, 9.373, 24.764], [2.314, 3.373, 17.436], [5.073, 0.677, 19.038], [3.718, 3.9, 17.806], [5.26, 1.28, 17.394], [4.155, 4.021, 19.322], [3.246, 7.874, 13.861], [1.005, 8.319, 17.524], [4.062, 6.744, 14.491], [7.396, 4.577, 16.339], [1.113, 10.274, 11.071], [7.5, 8.53, 13.288], [3.036, 9.022, 14.785], [6.553, 1.314, 16.253], [0.15, 9.492, 17.129], [7.902, 0.611, 15.997], [4.105, 10.451, 15.096], [2.506, 8.473, 17.543], [7.908, 0.283, 14.442], [9.924, 6.467, 16.067], [10.198, 5.137, 15.498], [1.95, 7.216, 13.23], [5.316, 4.534, 14.774], [4.701, 2.938, 17.154], [9.239, 7.523, 15.123], [4.338, 10.35, 16.856], [7.351, 5.998, 14.075], [0.823, 7.149, 16.461], [9.1, 6.535, 17.365]]}, "structure_after_r2SCAN": {"cell_angstrom": [10.5, 10.5, 30.0], "elements": "O Si O O O O Si O O O Si O O O Si O O Si O Si O Si O O O Si O Si Si O Si Si O O O O Si O O O O O Si O O O O O Si Si Si Si O O O O O O O O Si O O Si Si Si O O Si O Si O Hf O O O Hf Hf Hf O O O Hf Hf O O O Hf Hf O O Hf O O O O Hf O O Hf Hf Hf O O O O O O Hf O Hf O O O O O Hf O Hf Hf O Hf O Hf O O O O O O Hf O Hf O O O O O Hf Hf O O O O P Al O P P O O P O O O O P Al O O P O O O O O O O O O", "tags": "10101111011001011011101010001011110111000010000100101010010000010110110022222221112212211212111112211222112221112121212121212121221122121211121111111111111111111111111111", "positions_angstrom": [[9.054, 1.38, 16.456], [9.276, 6.598, 8.947], [2.92, 6.612, 10.415], [2.996, 5.014, 5.23], [7.005, 0.14, 11.558], [0.325, 0.142, 9.759], [9.555, 5.63, 11.525], [0.498, 2.274, 13.994], [1.563, 6.036, 6.96], [8.644, 6.255, 10.352], [0.073, 1.784, 12.545], [9.256, 2.443, 7.514], [2.486, 1.594, 8.954], [5.49, 10.184, 13.745], [8.118, 1.306, 7.403], [6.926, 2.684, 11.081], [3.801, 8.3, 12.23], [5.619, 5.34, 8.501], [4.072, 5.217, 12.333], [3.498, 0.666, 9.874], [8.991, 1.825, 12.338], [3.418, 9.474, 7.484], [2.564, 0.34, 11.168], [8.483, 7.932, 8.428], [1.328, 8.721, 10.968], [4.455, 5.193, 5.932], [5.246, 6.572, 5.57], [1.819, 4.564, 6.297], [2.431, 7.691, 11.464], [4.248, 5.209, 7.59], [3.979, 5.202, 13.939], [1.152, 3.812, 10.327], [0.461, 0.178, 12.318], [0.512, 5.189, 10.967], [0.328, 7.123, 8.893], [8.814, 4.322, 11.978], [6.97, 10.079, 13.134], [2.77, 4.032, 10.322], [0.644, 3.569, 8.801], [4.739, 2.2, 7.647], [10.146, 8.079, 6.519], [4.772, 8.794, 6.908], [8.37, 7.253, 13.594], [6.522, 4.073, 7.981], [7.016, 1.912, 6.369], [3.622, 9.763, 9.086], [6.17, 6.789, 8.028], [4.979, 1.175, 10.238], [5.922, 2.996, 6.89], [5.887, 7.631, 6.655], [6.62, 1.248, 10.366], [8.675, 8.676, 7.003], [2.676, 4.414, 14.389], [8.685, 10.321, 7.051], [0.805, 2.62, 11.354], [0.257, 4.085, 6.194], [2.465, 3.141, 6.818], [9.578, 6.807, 12.605], [2.119, 8.528, 7.337], [7.323, 1.287, 8.818], [10.026, 3.853, 7.647], [3.101, 0.407, 6.751], [5.366, 3.873, 5.63], [6.896, 4.677, 14.583], [0.922, 7.451, 7.4], [7.94, 3.036, 12.298], [7.269, 3.341, 13.726], [9.201, 5.213, 8.048], [3.744, 5.231, 10.769], [5.178, 5.24, 10.034], [3.167, 1.871, 7.498], [7.318, 8.254, 6.165], [9.903, 2.316, 22.798], [8.548, 9.32, 24.258], [3.297, 5.816, 24.268], [8.548, 5.815, 24.26], [9.916, 5.815, 22.791], [7.246, 4.063, 23.897], [9.915, 9.317, 22.789], [9.822, 3.902, 18.598], [2.614, -0.044, 19.254], [8.145, 8.26, 19.298], [2.001, 7.565, 23.898], [7.253, 7.566, 23.889], [10.333, 5.92, 20.738], [8.489, 0.58, 22.308], [6.098, 2.318, 24.326], [8.823, 2.094, 19.121], [6.586, 7.524, 20.143], [3.239, 4.058, 22.317], [10.052, 2.342, 20.72], [1.993, 0.568, 23.905], [7.843, 0.329, 19.097], [2.99, 7.901, 19.664], [7.15, 3.26, 18.407], [7.226, 5.624, 19.459], [4.015, 9.415, 18.467], [0.845, 2.316, 24.327], [5.768, 4.063, 22.513], [1.966, 2.795, 15.173], [0.736, 4.097, 20.14], [4.663, 5.816, 22.795], [0.52, 4.063, 22.515], [6.108, 5.821, 24.318], [0.485, 8.008, 18.45], [7.447, 2.388, 20.632], [3.252, 7.568, 22.314], [5.767, 0.57, 22.513], [4.651, 2.317, 22.804], [1.967, 2.594, 20.147], [1.206, 0.766, 20.296], [5.033, 5.808, 20.644], [6.109, 9.314, 24.319], [7.966, 9.662, 16.535], [5.778, 7.568, 22.501], [10.342, 0.662, 18.806], [7.246, 0.569, 23.897], [4.988, 2.246, 20.741], [4.663, 9.318, 22.797], [9.191, 9.552, 18.178], [3.289, 2.319, 24.286], [1.127, 7.497, 20.367], [8.49, 4.057, 22.309], [6.09, 3.85, 20.149], [0.856, 5.819, 24.322], [5.304, 7.636, 18.576], [3.297, 9.319, 24.269], [0.273, 9.297, 20.747], [0.519, 0.57, 22.514], [3.238, 0.58, 22.319], [3.851, 6.186, 19.022], [5.475, 9.291, 20.634], [1.995, 4.063, 23.904], [8.54, 2.318, 24.277], [3.22, 1.49, 14.645], [0.53, 7.567, 22.505], [3.817, 5.339, 17.075], [8.503, 7.568, 22.304], [6.279, 0.691, 20.399], [8.211, 4.928, 17.873], [2.007, 5.577, 19.546], [0.855, 9.313, 24.321], [2.361, 3.296, 17.194], [5.268, 0.61, 18.676], [3.779, 3.849, 17.464], [5.3, 1.269, 17.07], [4.287, 3.983, 18.94], [3.188, 7.919, 13.644], [1.159, 8.357, 17.077], [3.956, 6.829, 14.39], [7.431, 4.736, 16.075], [1.084, 10.28, 10.945], [7.574, 8.556, 13.096], [2.963, 9.143, 14.457], [6.628, 1.257, 15.998], [0.31, 9.508, 16.62], [7.969, 0.548, 15.819], [4.113, 10.496, 14.785], [2.656, 8.452, 17.151], [8.024, 0.289, 14.254], [10.041, 6.428, 15.802], [10.274, 5.111, 15.187], [1.908, 7.243, 13.01], [5.285, 4.639, 14.606], [4.736, 2.902, 16.762], [9.222, 7.484, 14.975], [4.355, 10.373, 16.527], [7.328, 6.034, 13.776], [0.957, 7.13, 16.076], [9.344, 6.471, 17.166]]}, "run_times": ["melt and quench of 2 cells with the learned potential PET-MAD, 64 runs (170 atoms): 2,314 to 6,516 s each on 4 vCPUs (AMD EPYC, Intel Xeon).", "r²SCAN relaxation, 128 runs (170 atoms): 113 to 1,440 s each on 16 vCPUs (AMD EPYC, Intel Xeon).", "HSE06 single point, 3 runs (170 atoms): 576 to 967 s each on 16 vCPUs (AMD EPYC, Intel Xeon)."]}